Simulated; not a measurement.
{"formula": "Ga4GeSb2Te", "space_group": "I-42m", "property": "point defect", "of": {"defect": "B on Ge's site"}, "method": {"name": "HSE06 supercell at one k-point, with the atoms held where r²SCAN+rVV10 left them after a search in PBEsol, and corrected for its size", "program": "VASP 6.6.1, with our DFT code for the band gap and the permittivities, and pydefect 0.10.1 for the correction", "known_error": "Only two deep acceptors' levels were checked, which were 0.06 and 0.13 eV deeper than measured."}, "notes": ["Charges from +1 to −1 were calculated, in a supercell of 48 atoms whose images lie 11.3 Å apart. There, at one mean-value k-point, away from Γ, VASP relaxed seven defect structures with PBEsol, and then, with r²SCAN+rVV10, the best at each charge that the defect held. A relaxation stops, often at its first step in the second functional, once it is predicted to gain under 4 meV more in the first or 8 meV in the second, and that gain is counted. One that runs out of steps may have up to 50 meV left. The size correction (after Kumagai and Oba) uses a static permittivity of 16.1 to 16.5 by axis.", "Only the nearest neighbours are listed, so longer bonds may be left out.", "A shallow level's depth isn't the hybrid's own, since the model takes its mass and permittivity from the study in r²SCAN.", "The remaining notes are on the crystal's structure and ground state.", "The ground state's two gaps alone don't show whether spin–orbit coupling has inverted the bands.", "Without spin–orbit coupling, a narrow gap in r²SCAN+rVV10 of a compound of Sb, Te, Hg or Tl can be too wide as well as too narrow.", "With spin–orbit coupling a gap in r²SCAN+rVV10 is usually too narrow, unless the bands are inverted, so it needn't be nearer the real one than the gap without."], "caution": "Some of these results are doubtful; see the notes after them.", "values": {"host_band_gap_eV": 0.91, "stable_charges": [0, -1], "transition_levels": [{"charges": "0/-1", "above_valence_band_eV": 0.01, "below_conduction_band_eV": 0.9, "kind": "shallow acceptor"}]}, "structure": {"cell": {"a": 6.022, "c": 12.047}, "sites": [["Ga", "8i", 0.228, 0.228, 0.1223], ["Ge", "2a", 0, 0, 0], ["Sb", "4d", 0, 0.5, 0.25], ["Te", "2b", 0, 0, 0.5]], "relaxed_in": "r²SCAN+rVV10", "starting_structure": "a calculated one, made by putting other elements into a structure from the Materials Project or the Crystallography Open Database and relaxing it with the learned potential PET-OMat"}, "ground_state": {"method": "r²SCAN+rVV10", "program": "our DFT code", "energy_above_hull_meV_per_atom": 5, "magnetic_order": "none"}, "notes_on_the_results": {"notes": ["VASP then ran HSE06 on two of the defect's structures and on the perfect cell, with the atoms held. Those are the states that were stable in r²SCAN or might become so, and the hybrid hasn't tested any other charge. The valence-band top is the perfect cell's highest level, moved by r²SCAN's step from its k-point to the true top, and the gap of 0.9 eV is HSE06's by our DFT code. These values leave out spin–orbit coupling, which narrows the ground state's gap by 0.19 eV.", "As the Fermi level rises through the gap, the defect's charge goes from 0 to −1. (0/−1) is shallow: no deeper state of its hole was found, and a hydrogen-like model with a calculated band mass of 0.26 free-electron masses binds it by roughly 0.013 eV. No positive state was found to be stable in the gap.", "Counting from the valence-band top, the study from r²SCAN+rVV10's energies, in the same gap, has (0/−1) shallow, about 0.013 eV from the valence-band top by a hydrogen-like model.", "At a charge of −1, it has 4 Ga at 2.10 Å, where Ge had 4 Ga at 2.44 Å.", "In HSE06 some of the charge is in a band at a charge of 0, so that state is left out.", "These further numbers aren't settled. A state at a charge of 0 isn't counted, since some of the charge is in a band. If it is counted, then by HSE06's own states, at 0 and −1, (0/−1) lies 0.21 eV inside the valence band. The energy of so spread a hole depends on the cell. At its one k-point, the perfect crystal's highest filled level lies 0.48 eV below the valence-band top, and the hole gains up to 0.10 eV by exchange with itself."]}, "run_times": {"this_property": ["Our DFT code, r²SCAN single point, 2 runs (8 atoms): 8 s (75 k-points) and 9 s (200 k-points) on 4 vCPUs (Intel Xeon).", "Our DFT code, r²SCAN single point with band energies, 3 runs (8 atoms, 5×5×5 k-mesh): from 9 s (bands at 4 k-points) to 20 s (bands at 70 k-points) on 4 vCPUs (Intel Xeon), summing to 39 s.", "Our DFT code, HSE06 single point with band energies (8 atoms, 75 k-points, bands at 1 k-point): 53 s on 16 vCPUs (AMD EPYC).", "Our DFT code, r²SCAN DFPT Γ-point phonons, permittivity and Born charges with their ground state (8 atoms, 200 k-points, further k-points of its own for the field's response): 2.4 min on 16 vCPUs (Intel Xeon).", "pydefect, finite-size charge corrections, 7 runs: 2 to 3 s each on 4 vCPUs (AMD EPYC), summing to 16 s.", "Its runs, timed or not, include those on the perfect crystal, and the semilocal search for the defect's structures."]}}